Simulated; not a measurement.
{"formula": "Ba5Bi5O13", "space_group": "C2", "property": "Bader charges", "method": {"name": "r²SCAN, with Bader's analysis of the density", "program": "our DFT code", "known_error": "In our tests on over 100 crystals, our DFT code's and VASP's mean charges of an element differed by 0.01 e in the median, and by about 0.3 e at most, in perchlorates, where our DFT code's match a calculation with all the electrons."}, "notes": ["Sites are numbered by element in the order of the structure's list, and are given only where an element's atoms differ by 0.05 e or more.", "A Bader charge is not an oxidation state: in a salt it's usually smaller, and in an alloy it also counts how the atoms share the space.", "Our own script averages the atoms' charges, and gives any maximum of the density on a bond between two like atoms of a non-metal or metalloid to those atoms.", "The values leave out spin–orbit coupling."], "caution": "The crystal's structure or ground state is in some doubt; see the notes after the results.", "structure": {"cell": {"a": 11.178, "b": 5.965, "c": 25.752, "beta": 101.39}, "sites": [["Ba", "4c", 0.0749, 0, 0.1492], ["Ba", "4c", 0.0407, 0.5962, 0.6512], ["Ba", "4c", 0.1573, 0.1412, 0.4541], ["Ba", "4c", 0.148, 0.4428, 0.9593], ["Ba", "4c", 0.221, 0.0389, 0.7501], ["Bi", "2a", 0, 0.9656, 0], ["Bi", "2b", 0, 0.6395, 0.5], ["Bi", "4c", 0.1181, 0.0607, 0.3006], ["Bi", "4c", 0.0742, 0.5214, 0.8011], ["Bi", "4c", 0.2267, 0.4703, 0.1059], ["Bi", "4c", 0.1904, 0.1181, 0.6029], ["O", "4c", 0.0004, 0.323, 0.2656], ["O", "4c", 0.0133, 0.813, 0.7442], ["O", "4c", 0.0886, 0.5384, 0.1684], ["O", "4c", 0.0294, 0.1355, 0.6325], ["O", "4c", 0.1612, 0.9429, 0.9547], ["O", "4c", 0.1074, 0.655, 0.4423], ["O", "4c", 0.1223, 0.4063, 0.5426], ["O", "4c", 0.0771, 0.2446, 0.0509], ["O", "4c", 0.1262, 0.9047, 0.539], ["O", "4c", 0.1487, 0.7511, 0.0683], ["O", "4c", 0.2485, 0.3325, 0.3442], ["O", "4c", 0.1336, 0.192, 0.8437], ["O", "4c", 0.2306, 0.0484, 0.2433]], "relaxed_in": "r²SCAN", "starting_structure": "a calculated one from the Alexandria database"}, "values": {"mean_charges_e": {"Ba": 1.58, "Bi": 1.84, "O": -1.31}, "charges_of_unlike_sites_e": {"Bi1": 1.87, "Bi2": 2.47, "Bi3": 1.76, "Bi4": 1.77, "Bi5": 1.74, "Bi6": 1.76, "O1": -1.26, "O2": -1.34, "O3": -1.34, "O4": -1.32, "O5": -1.35, "O6": -1.25, "O7": -1.29, "O8": -1.34, "O9": -1.26, "O10": -1.29, "O11": -1.34, "O12": -1.35, "O13": -1.33}, "mean_basin_volumes_Å3": {"Ba": 24.8, "Bi": 19.5, "O": 15.4}}, "ground_state": {"method": "r²SCAN", "program": "our DFT code", "energy_above_hull_meV_per_atom": 57, "magnetic_order": "none"}, "notes_on_the_results": {"notes": ["The remaining notes are on the crystal's structure and ground state.", "The crystal's relaxation moved far from the starting structure.", "The ground state's band edges weren't searched for again with spin–orbit coupling, so its gap with that may be too wide.", "At its size, the gap in r²SCAN is typically 20 to 40% too narrow, by our tests, and can be under half the real one."]}, "run_times": {"this_property": ["Our DFT code, r²SCAN single point with Bader charges (46 atoms, 60 k-points): 81 s on 16 vCPUs (AMD EPYC)."]}}